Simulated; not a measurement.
{"formula": "C9H8MnO6", "space_group": "P2_1", "property": "effective masses", "method": {"name": "r²SCAN+rVV10 without spin–orbit coupling or phonons, as the bare bands' conductivity masses, averaged over each edge's carriers at 300 K", "program": "The DFT code and BoltzTraP2 26.3.1", "known_error": "We have no test on magnets or on bands as narrow as its electrons' and holes', whose masses depend strongly on the functional, and whose real carriers often hop as small polarons."}, "notes": ["The layers lie in the ab plane.", "A carrier's mass is the harmonic mean over directions.", "The distance to the next band is the least at one k-point, among the states within 0.1 eV of the edge.", "The moments are held in their order, which a real crystal may have lost at 300 K. Another order, even of nearly the same energy, can halve or double a heavy mass.", "Values are capped at 50 mₑ. A heavier mass is only rough, and the interpolation's noise can make it far too light.", "The remaining notes are on the crystal's structure and ground state.", "Without a U, the gap in r²SCAN+rVV10 of a compound with moments on an open d shell can be several times too narrow.", "r²SCAN+rVV10 can choose the wrong magnetic order, or give one to a crystal that really has none."], "caution": "Some of these results are doubtful; see the notes after them.", "values": {"electron_mass_mₑ": 6.8, "electron_masses_by_direction_mₑ": {"along b": 5.0, "at 21° from a": 5.2, "at 5° from [10−1]": 19}, "electron_mass_within_layers_mₑ": 5.4, "electron_density_of_states_mass_mₑ": 5.1, "effective_density_of_conduction_states_at_300_K_per_cm3": 2.9e+20, "distance_to_the_next_conduction_band_of_its_spin_eV": 0.0, "hole_mass_mₑ": "over 50", "hole_masses_by_direction_mₑ": {"at 5° from a": "over 50", "at 5° from the normal to the ab plane": "over 50", "along b": "over 50"}, "hole_mass_within_layers_mₑ": "over 50", "hole_density_of_states_mass_mₑ": 25, "effective_density_of_valence_states_at_300_K_per_cm3": 3.1e+21, "distance_to_the_next_valence_band_of_its_spin_eV": 0.0}, "structure": {"cell": {"a": 5.068, "b": 9.323, "c": 9.577, "beta": 87.67}, "sites": [["Mn", "2a", 0.2191, 0.0066, 0.4474], ["H", "2a", 0.0286, 0.7923, 0.6107], ["H", "2a", 0.1215, 0.6836, 0.033], ["H", "2a", 0.2197, 0.3625, 0.4519], ["H", "2a", 0.1715, 0.6187, 0.2742], ["H", "2a", 0.1629, 0.2213, 0.1626], ["H", "2a", 0.4061, 0.7127, 0.1648], ["H", "2a", 0.4367, 0.0571, 0.0643], ["H", "2a", 0.4879, 0.9081, 0.8493], ["C", "2a", 0.0219, 0.2692, 0.9603], ["C", "2a", 0.0423, 0.3576, 0.8428], ["C", "2a", 0.1856, 0.2894, 0.0713], ["C", "2a", 0.239, 0.4644, 0.8343], ["C", "2a", 0.2863, 0.5657, 0.7151], ["C", "2a", 0.289, 0.7169, 0.2632], ["C", "2a", 0.3819, 0.3935, 0.0647], ["C", "2a", 0.4089, 0.4771, 0.9455], ["C", "2a", 0.4852, 0.7247, 0.3778], ["O", "2a", 0.046, 0.385, 0.4151], ["O", "2a", 0.095, 0.6051, 0.6415], ["O", "2a", 0.1204, 0.8403, 0.2668], ["O", "2a", 0.3633, 0.1188, 0.6165], ["O", "2a", 0.5167, 0.6127, 0.6943], ["O", "2a", 0.5077, 0.3344, 0.5453]], "relaxed_in": "r²SCAN+rVV10", "starting_structure": "a measured one from the Crystallography Open Database"}, "ground_state": {"method": "r²SCAN+rVV10", "program": "dft", "energy_above_hull_meV_per_atom": 181, "magnetic_order": "antiferromagnetic"}, "notes_on_the_results": {"notes": ["Holes: 230 mₑ at 5° from a, 420 at 5° from the normal to the ab plane and 760 along b, with a harmonic mean of 380. Within the layers the mass runs from 230 mₑ along a to 760 along b, with a harmonic mean of 360. Their density-of-states mass, with all bands and valleys, is 25.0 mₑ. At the edge's own wavevector, the next band of its spin lies 0.01 eV lower. Among the states within 0.1 eV of the edge, that vertical distance falls to zero.", "The gap of these bands, 2.33 eV, is well under HSE06's, 3.91, so their edges may be other states than the real ones, or have other shapes.", "The magnetic cell is twice as large as the crystal's primitive cell. That folds the bands, so the next band can be the same one, brought from another wavevector.", "The remaining notes are on the crystal's structure and ground state.", "Its volume ends 8% smaller than in the measured structure from which it began. The calculation leaves out thermal and zero-point expansion."]}, "run_times": {"this_property": ["r²SCAN+rVV10 single point with band energies, 6 runs (96 atoms, 40 k-points, spin-polarised): from 53 s (bands at 1 k-point) to 11 min (bands at 320 k-points) on 16 vCPUs (AMD EPYC), summing to 34 min.", "BoltzTraP2, band interpolation and Boltzmann transport (96 atoms, 16 bands, 178 irreducible k-points): 4 s on 4 vCPUs (AMD EPYC).", "Together these used 8.9 vCPU-hours."]}}